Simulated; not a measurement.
{"formula": "NaYMgWO6", "space_group": "P2_1", "property": "Raman spectrum", "method": {"name": "harmonic modes at Γ, from force constants, Born charges and Raman tensors by perturbation theory in r²SCAN, with Placzek's formula for a powder's areas at 532 nm and 300 K, off resonance", "program": "The DFT code, with our own scripts for the modes, their symmetries and their areas", "known_error": "In our tests on 40 insulators, half of 110 measured Raman lines were met within 1.4%, and nine in ten within 7%; the line of largest area was the one that is measured strongest in 8 of 10 crystals (whose spectra we took from memory), and no efficiency was set against a measured one."}, "notes": ["Strongest means of largest area. Widths aren't calculated, and a narrow line may stand taller.", "Only a few kinds of bond are examined in naming a mode's motion, so it may also stretch others.", "Stability away from Γ wasn't calculated.", "The values leave out spin–orbit coupling.", "The remaining notes are on the crystal's structure and ground state.", "In a wide-gap oxide of Ti, V, Nb, Ta, Mo or W, the gap in r²SCAN is typically 0 to 15% below the measured edge of absorption, by our tests."], "values": {"lines_allowed_by_symmetry": 57, "strongest_line_cm-1": 864, "strongest_line_percent_of_area": 36, "strongest_line_efficiency_1e-9_per_cm_per_sr": 260, "total_efficiency_1e-9_per_cm_per_sr": 710, "lines": [{"frequency_cm-1": 94, "symmetry": "A", "area_percent_of_strongest": 6, "kinetic_energy_and_motion": "W 65%; shifts WO₆ groups"}, {"frequency_cm-1": 104, "symmetry": "B", "area_percent_of_strongest": 6, "kinetic_energy_and_motion": "W 64%; shifts WO₆ groups"}, {"frequency_cm-1": 136, "symmetry": "A", "area_percent_of_strongest": 5, "kinetic_energy_and_motion": "W 52%, O 21%, Na 15%"}, {"frequency_cm-1": 145, "symmetry": "A", "area_percent_of_strongest": 5, "kinetic_energy_and_motion": "Y 53%, Na 24%"}, {"frequency_cm-1": 154, "symmetry": "B", "area_percent_of_strongest": 1, "kinetic_energy_and_motion": "Na 38%, Y 31%, O 23%"}, {"frequency_cm-1": 155, "symmetry": "A", "area_percent_of_strongest": 3, "kinetic_energy_and_motion": "Na 45%, W 25%, O 19%"}, {"frequency_cm-1": 162, "symmetry": "B", "area_percent_of_strongest": 3, "kinetic_energy_and_motion": "Y 48%, Na 24%, O 19%"}, {"frequency_cm-1": 163, "symmetry": "A", "area_percent_of_strongest": 2, "kinetic_energy_and_motion": "Y 49%, O 22%, Na 18%"}, {"frequency_cm-1": 175, "symmetry": "B", "area_percent_of_strongest": 2, "kinetic_energy_and_motion": "Na 44%, Y 20%, W 17%"}, {"frequency_cm-1": 175, "symmetry": "A", "area_percent_of_strongest": 3, "kinetic_energy_and_motion": "Na 46%, Y 40%"}, {"frequency_cm-1": 180, "symmetry": "B", "area_percent_of_strongest": 2, "kinetic_energy_and_motion": "Na 47%, Y 31%"}, {"frequency_cm-1": 183, "symmetry": "A", "area_percent_of_strongest": 4, "kinetic_energy_and_motion": "Y 49%, O 20%, Na 19%"}, {"frequency_cm-1": 192, "symmetry": "B", "area_percent_of_strongest": 2, "kinetic_energy_and_motion": "O 46%, Y 30%"}, {"frequency_cm-1": 206, "symmetry": "A", "area_percent_of_strongest": 1, "kinetic_energy_and_motion": "Na 44%, Y 21%, O 15%"}, {"frequency_cm-1": 217, "symmetry": "B", "area_percent_of_strongest": "<1", "kinetic_energy_and_motion": "O 64%, Na 16%"}, {"frequency_cm-1": 221, "symmetry": "B", "area_percent_of_strongest": 3, "kinetic_energy_and_motion": "Na 54%, Y 31%"}, {"frequency_cm-1": 240, "symmetry": "B", "area_percent_of_strongest": 2, "kinetic_energy_and_motion": "O 74%; turns WO₆ groups"}, {"frequency_cm-1": 246, "symmetry": "A", "area_percent_of_strongest": 1, "kinetic_energy_and_motion": "O 44%, Na 32%"}, {"frequency_cm-1": 250, "symmetry": "A", "area_percent_of_strongest": 1, "kinetic_energy_and_motion": "O 73%, Na 21%"}, {"frequency_cm-1": 273, "symmetry": "B", "area_percent_of_strongest": 1, "kinetic_energy_and_motion": "O 76%"}, {"frequency_cm-1": 274, "symmetry": "A", "area_percent_of_strongest": 2, "kinetic_energy_and_motion": "O 86%; bends WO₆ groups"}, {"frequency_cm-1": 286, "symmetry": "A", "area_percent_of_strongest": 6, "kinetic_energy_and_motion": "O 60%, Mg 27%"}, {"frequency_cm-1": 292, "symmetry": "A", "area_percent_of_strongest": 2, "kinetic_energy_and_motion": "O 82%"}, {"frequency_cm-1": 294, "symmetry": "B", "area_percent_of_strongest": 1, "kinetic_energy_and_motion": "O 59%, Mg 28%"}, {"frequency_cm-1": 307, "symmetry": "B", "area_percent_of_strongest": 3, "kinetic_energy_and_motion": "O 73%; bends WO₆ groups"}, {"frequency_cm-1": 310, "symmetry": "A", "area_percent_of_strongest": 2, "kinetic_energy_and_motion": "O 69%, Mg 26%"}, {"frequency_cm-1": 313, "symmetry": "B", "area_percent_of_strongest": 4, "kinetic_energy_and_motion": "O 63%, Mg 16%; bends WO₆ groups"}, {"frequency_cm-1": 326, "symmetry": "B", "area_percent_of_strongest": 2, "kinetic_energy_and_motion": "Mg 43%, O 41%"}, {"frequency_cm-1": 327, "symmetry": "A", "area_percent_of_strongest": 3, "kinetic_energy_and_motion": "O 69%, Mg 24%; bends WO₆ groups"}, {"frequency_cm-1": 334, "symmetry": "A", "area_percent_of_strongest": 3, "kinetic_energy_and_motion": "Mg 47%, O 38%"}, {"frequency_cm-1": 337, "symmetry": "B", "area_percent_of_strongest": 2, "kinetic_energy_and_motion": "O 60%, Mg 31%"}, {"frequency_cm-1": 356, "symmetry": "A", "area_percent_of_strongest": 1, "kinetic_energy_and_motion": "O 60%, Mg 33%"}, {"frequency_cm-1": 359, "symmetry": "A", "area_percent_of_strongest": 2, "kinetic_energy_and_motion": "Mg 50%, O 36%; stretches Mg–O"}, {"frequency_cm-1": 362, "symmetry": "B", "area_percent_of_strongest": 2, "kinetic_energy_and_motion": "O 62%, Mg 29%"}, {"frequency_cm-1": 378, "symmetry": "B", "area_percent_of_strongest": 2, "kinetic_energy_and_motion": "Mg 48%, O 47%; stretches Mg–O"}, {"frequency_cm-1": 383, "symmetry": "B", "area_percent_of_strongest": "<1", "kinetic_energy_and_motion": "O 63%, Mg 27%; bends WO₆ groups"}, {"frequency_cm-1": 402, "symmetry": "A", "area_percent_of_strongest": 4, "kinetic_energy_and_motion": "O 87%; bends WO₆ groups"}, {"frequency_cm-1": 420, "symmetry": "B", "area_percent_of_strongest": 4, "kinetic_energy_and_motion": "O 71%, Mg 15%; bends WO₆ groups"}, {"frequency_cm-1": 424, "symmetry": "A", "area_percent_of_strongest": 4, "kinetic_energy_and_motion": "O 79%; bends WO₆ groups"}, {"frequency_cm-1": 435, "symmetry": "B", "area_percent_of_strongest": 3, "kinetic_energy_and_motion": "O 90%; bends WO₆ groups"}, {"frequency_cm-1": 466, "symmetry": "A", "area_percent_of_strongest": 12, "kinetic_energy_and_motion": "O 92%; bends WO₆ groups"}, {"frequency_cm-1": 475, "symmetry": "A", "area_percent_of_strongest": 9, "kinetic_energy_and_motion": "O 95%; bends WO₆ groups"}, {"frequency_cm-1": 495, "symmetry": "B", "area_percent_of_strongest": 6, "kinetic_energy_and_motion": "O 99%; bends WO₆ groups"}, {"frequency_cm-1": 501, "symmetry": "A", "area_percent_of_strongest": 8, "kinetic_energy_and_motion": "O 98%"}, {"frequency_cm-1": 513, "symmetry": "A", "area_percent_of_strongest": 6, "kinetic_energy_and_motion": "O 95%"}, {"frequency_cm-1": 526, "symmetry": "B", "area_percent_of_strongest": 2, "kinetic_energy_and_motion": "O 97%; bends WO₆ groups"}, {"frequency_cm-1": 555, "symmetry": "A", "area_percent_of_strongest": 3, "kinetic_energy_and_motion": "O 99%; stretches W–O antisymmetrically"}, {"frequency_cm-1": 560, "symmetry": "B", "area_percent_of_strongest": 4, "kinetic_energy_and_motion": "O 100%"}, {"frequency_cm-1": 575, "symmetry": "B", "area_percent_of_strongest": "<1", "kinetic_energy_and_motion": "O 98%; stretches W–O antisymmetrically"}, {"frequency_cm-1": 615, "symmetry": "B", "area_percent_of_strongest": "<1", "kinetic_energy_and_motion": "O 98%; stretches W–O antisymmetrically"}, {"frequency_cm-1": 623, "symmetry": "A", "area_percent_of_strongest": 2, "kinetic_energy_and_motion": "O 93%; stretches W–O antisymmetrically"}, {"frequency_cm-1": 684, "symmetry": "A", "area_percent_of_strongest": "<1", "kinetic_energy_and_motion": "O 96%; stretches W–O antisymmetrically"}, {"frequency_cm-1": 692, "symmetry": "B", "area_percent_of_strongest": 3, "kinetic_energy_and_motion": "O 95%; stretches W–O antisymmetrically"}, {"frequency_cm-1": 754, "symmetry": "A", "area_percent_of_strongest": 9, "kinetic_energy_and_motion": "O 93%; stretches W–O antisymmetrically"}, {"frequency_cm-1": 792, "symmetry": "B", "area_percent_of_strongest": "<1", "kinetic_energy_and_motion": "O 96%; stretches W–O antisymmetrically"}, {"frequency_cm-1": 854, "symmetry": "B", "area_percent_of_strongest": 4, "kinetic_energy_and_motion": "O 99%; stretches W–O"}, {"frequency_cm-1": 864, "symmetry": "A", "area_percent_of_strongest": 100, "kinetic_energy_and_motion": "O 99%; stretches W–O"}], "optical_modes_by_where_symmetry_allows_them": {"Raman and infrared": "29A + 28B"}, "mean_electronic_permittivity": 3.94}, "structure": {"cell": {"a": 5.334, "b": 5.499, "c": 7.782, "beta": 90.32}, "sites": [["Na", "2a", 0.2471, 0, 0.0013], ["Y", "2a", 0.2636, 0.0967, 0.5007], ["Mg", "2a", 0.2499, 0.5414, 0.7527], ["W", "2a", 0.2392, 0.5346, 0.2363], ["O", "2a", 0.0529, 0.2153, 0.778], ["O", "2a", 0.075, 0.2346, 0.2172], ["O", "2a", 0.1469, 0.5009, 0.4955], ["O", "2a", 0.3272, 0.5637, 0.0117], ["O", "2a", 0.4418, 0.8129, 0.3132], ["O", "2a", 0.4665, 0.8375, 0.6868]], "relaxed_in": "r²SCAN", "starting_structure": "a calculated one from the Open Quantum Materials Database"}, "ground_state": {"method": "r²SCAN", "program": "dft", "energy_above_hull_meV_per_atom": 0, "magnetic_order": "none"}, "notes_on_the_results": {"notes": ["In the vibration at 864 cm⁻¹, with the largest move of an atom taken as 0.1 Å, the first-order changes of length include +0.03 to +0.10 Å for W–O (1.82 to 2.09 Å long, and changing most at 1.82), −0.09 to −0.03 Å for Mg–O (2.05 to 2.13 Å long, and changing most at 2.06) and −0.03 to −0.01 Å for Na–O (2.30 to 2.44 Å long, and changing most at 2.30).", "For the three strongest lines, the sites with at least 15% of the kinetic energy are: O4 (46%), O1 (21%) and O2 (17%) in the A line at 864 cm⁻¹; O5 (40%) and O1 (23%) in the A line at 466 cm⁻¹; O4 (45%) and O1 (26%) in the A line at 754 cm⁻¹. An element's sites are numbered in the structure's order.", "Polar modes are given at their transverse frequencies, with only the Raman area that is scattered within about 15 cm⁻¹ of those. Their longitudinal and oblique waves scatter at other frequencies, up to 893 cm⁻¹, and are left out of the lines, the total and the shares."]}, "run_times": {"this_property": ["r²SCAN DFPT Γ-point phonons, permittivity and Born charges with their ground state (20 atoms, 36 k-points, further k-points of its own for the field's response): 2.5 min on 16 vCPUs (Intel Xeon).", "r²SCAN DFPT Raman tensors and χ⁽²⁾ with their ground state (20 atoms, 18 k-points, 48-point k-mesh for the density and further k-points of its own for the field's response): 2.2 min on 16 vCPUs (Intel Xeon).", "Together these used 75 vCPU-minutes."]}}